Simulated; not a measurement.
{"formula": "WFe6Al5", "space_group": "Cmmm", "property": "plasma frequency and Fermi velocity", "method": {"name": "r²SCAN", "program": "The DFT code and BoltzTraP2 26.3.1", "known_error": "In our tests on 28 metals, its plasma frequencies missed the measured ones by 13% in the median and were mostly too high, most of all in the magnets Fe and FeSn, at 1.7 and 2.6 times the measured."}, "notes": ["BoltzTraP2 interpolated the bands from 384 irreducible k-points. The sums over the Fermi surface are at 300 K, without spin–orbit coupling. The plasma frequency is Drude's, unscreened. All electrons are taken to have one mean free path λ, which isn't calculated. Correlations that make electrons heavier are left out.", "These are the figures of the magnetic order that is given, and can change much with that order.", "The remaining notes are on the crystal's structure and ground state.", "r²SCAN puts the magnetic metals Cr, Fe and Co too low in energy beside many of their compounds, so one that has been made can seem unstable, most of all where that element is among its competing phases.", "r²SCAN can give a metal moments that are too large, or that the real one lacks, and can choose the wrong order."], "structure": {"cell": {"a": 4.152, "b": 12.301, "c": 5.725}, "sites": [["W", "2a", 0, 0, 0], ["Fe", "4l", 0, 0.5, 0.2477], ["Fe", "8n", 0, 0.1668, 0.2536], ["Al", "2d", 0, 0, 0.5], ["Al", "4i", 0, 0.3344, 0], ["Al", "4j", 0, 0.3372, 0.5]], "relaxed_in": "r²SCAN", "starting_structure": "a calculated one from the Alexandria database"}, "values": {"plasma_frequency_eV": 2.32, "rms_fermi_velocity_1e5_m_per_s": 2.23, "resistivity_times_mean_free_path_1e-16_ohm_m2": 21.4, "lowest_plasma_frequency_eV": 1.78, "highest_plasma_frequency_eV": 2.93, "resistivity_times_mean_free_path_along_best_axis_1e-16_ohm_m2": 13.2, "resistivity_times_mean_free_path_along_worst_axis_1e-16_ohm_m2": 36.5}, "ground_state": {"method": "r²SCAN", "program": "dft", "energy_above_hull_meV_per_atom": 75, "magnetic_order": "antiferromagnetic"}, "notes_on_the_results": {"notes": ["The plasma frequency is 2.93 eV along c, 2.09 along a and 1.78 along b, with a root mean square of 2.32. On their own k-mesh, these sums have 0.50 states per eV and atom at the Fermi level.", "The resistivity times λ is 13.2 × 10⁻¹⁶ Ω m² along c, 26.8 along a and 36.5 along b, with a harmonic mean of 21.4."]}, "run_times": {"this_property": ["r²SCAN single point with band energies, 3 runs (12 atoms, 576 k-points, spin-polarised): from 42 s (bands at 137 k-points) to 57 s (bands at 384 k-points) on 16 vCPUs (AMD EPYC), summing to 2.6 min.", "BoltzTraP2, band interpolation and Boltzmann transport, 2 runs (12 atoms): 5 s (14 bands, 137 irreducible k-points) and 7 s (16 bands, 384 irreducible k-points) on 4 vCPUs (AMD EPYC).", "Together these used 42 vCPU-minutes."]}}